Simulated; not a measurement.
{"formula": "SrCoGe2", "space_group": "Cmcm", "property": "Bader charges", "method": {"name": "r²SCAN, with Bader's analysis of the density", "program": "our DFT code", "known_error": "In our tests on over 100 crystals, our DFT code's and VASP's mean charges of an element differed by 0.01 e in the median, and by about 0.3 e at most, in perchlorates, where our DFT code's match a calculation with all the electrons."}, "notes": ["Sites are numbered by element in the order of the structure's list, and are given only where an element's atoms differ by 0.05 e or more.", "A Bader charge is not an oxidation state: in a salt it's usually smaller, and in an alloy it also counts how the atoms share the space.", "Our own script averages the atoms' charges, and gives any maximum of the density on a bond between two like atoms of a non-metal or metalloid to those atoms.", "Electrons between the atoms, as in an electride, count as an atom's unless the density has a maximum there.", "The remaining notes are on the crystal's structure and ground state.", "r²SCAN puts the magnetic metals Cr, Fe and Co too low in energy beside many of their compounds, so one that has been made can seem unstable, most of all where that element is among its competing phases."], "caution": "The crystal's structure or ground state is in some doubt; see the notes after the results.", "values": {"mean_charges_e": {"Sr": 1.36, "Co": -0.33, "Ge": -0.51}, "charges_of_unlike_sites_e": {"Ge1": -0.72, "Ge2": -0.3}, "mean_basin_volumes_Å3": {"Sr": 18.0, "Co": 15.4, "Ge": 22.7}}, "structure": {"cell": {"a": 4.455, "b": 16.88, "c": 4.193}, "sites": [["Sr", "4c", 0, 0.1062, 0.25], ["Co", "4c", 0, 0.316, 0.25], ["Ge", "4c", 0, 0.454, 0.25], ["Ge", "4c", 0, 0.75, 0.25]], "relaxed_in": "r²SCAN", "starting_structure": "a calculated one from the Alexandria database"}, "ground_state": {"method": "r²SCAN", "program": "our DFT code", "energy_above_hull_meV_per_atom": 61, "magnetic_order": "antiferromagnetic"}, "notes_on_the_results": {"notes": ["The remaining notes are on the crystal's structure and ground state.", "Only some starts reach its moments, and DFT often gives such a metal moments that the real one lacks, so this one's may not be real.", "In its magnetic order, a distortion strains the crystal by up to 0.3% and shifts atoms by up to 0.04 Å, which is averaged out in the structure that is given."]}, "run_times": {"this_property": ["Our DFT code, r²SCAN single point with Bader charges (16 atoms, 288 k-points, spin-polarised): 95 s on 16 vCPUs (AMD EPYC)."]}}